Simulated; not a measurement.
{"formula": "CdZnTe2", "space_group": "P-4m2", "property": "point defect", "of": {"defect": "interstitial Te"}, "method": {"name": "r²SCAN+rVV10 supercell at one k-point, searched from several starting structures in PBEsol, corrected for its size, and set against HSE06's band edges", "program": "VASP 6.6.1, with our DFT code for the band edges and the permittivity, and pydefect 0.10.1 for the correction", "known_error": "This sort of defect wasn't checked systematically, but donors' levels deeper than 0.1 eV were 0.4 eV from measured ones on average, and anion vacancies' 0.6 eV; formation energies were 0.5 eV off for Schottky and Frenkel pairs, nearly all in halides, and a like calculation of neutral oxygen vacancies was 0.8 eV off."}, "notes": ["Charges from +2 to −2 were calculated, in a supercell of 48 atoms whose images lie 11.8 Å apart. There, at one mean-value k-point, away from Γ, VASP relaxed 17 defect structures with PBEsol, and then, with r²SCAN+rVV10, the best at each charge that the defect held. A relaxation stops, often at its first step in the second functional, once it is predicted to gain under 4 meV more in the first or 8 meV in the second, and that gain is counted. One that runs out of steps may have up to 50 meV left. The size correction (after Kumagai and Oba) uses a static permittivity of 10.4 to 10.6 by axis.", "The remaining notes are on the crystal's structure and ground state.", "The gap in r²SCAN+rVV10 is typically 20 to 30% too narrow, by our tests.", "With spin–orbit coupling a gap in r²SCAN+rVV10 is usually too narrow, so it needn't be nearer the real one than the gap without."], "caution": "Some of these results are doubtful; see the notes after them.", "values": {"host_band_gap_eV": 1.82, "stable_charges": [1, 0], "transition_levels": [{"charges": "+1/0", "above_valence_band_eV": 0.24, "below_conduction_band_eV": 1.58}], "formation_energy_with_fermi_level_at_valence_band_top_eV": {"+2": 1.59, "+1": 1.54, "0": 1.78, "-1": 3.87, "-2": 6.01}, "formation_energy_with_fermi_level_in_mid_gap_eV": 1.78, "growth_for_these_energies": {"favours_the_defect": "most", "chemical_potentials_from_elements_at_0_K_eV": {"Te": 0.0}, "in_equilibrium_with": ["the phases into which the crystal would decompose, in its place", "elemental Te"]}, "opposite_growth": {"chemical_potentials_from_elements_at_0_K_eV": {"Te": -1.03}, "in_equilibrium_with": ["the phases into which the crystal would decompose, in its place", "elemental Cd", "solid ZnTe from the Materials Project"], "adds_to_formation_energy_eV": 1.03}, "unpaired_electrons": {"+1": 1, "0": 0}, "capture_of_a_carrier": {"charge_before": 1, "captures": "electron", "zero_phonon_line_eV": 1.58, "relaxation_energy_eV": 0.16, "mean_phonon_energy_meV": 18, "huang_rhys_factor": 9.1, "classical_barrier_to_nonradiative_capture_eV": 3.16, "emission_peak_if_radiative_eV": 1.42, "emission_width_at_300_K_eV": 0.22}}, "structure": {"cell": {"a": 4.436, "c": 6.346}, "sites": [["Cd", "1a", 0, 0, 0], ["Zn", "1c", 0.5, 0.5, 0.5], ["Te", "2g", 0, 0.5, 0.2705]], "relaxed_in": "r²SCAN+rVV10", "starting_structure": "an ordered model of a disordered alloy, made by putting other elements into a structure from the Materials Project or the Crystallography Open Database and relaxing it with the learned potential PET-OMat"}, "ground_state": {"method": "r²SCAN+rVV10", "program": "our DFT code", "energy_above_hull_meV_per_atom": 12, "magnetic_order": "none"}, "notes_on_the_results": {"notes": ["Aligned by the mean electrostatic potential, HSE06's valence-band top lies 0.24 eV below r²SCAN+rVV10's, and its conduction-band bottom 0.21 eV above r²SCAN+rVV10's, whose gap is 1.37 eV with the supercell's settings. These values leave out spin–orbit coupling, which narrows the ground state's gap by 0.27 eV. Unless it is said below, a deep level stays put while those edges move, so its depth changes by that edge's shift.", "No negative state was found to be stable in the gap (though the crossing (0/−1) lies only 0.27 eV inside the conduction band).", "At a charge of 0, it has 1 Zn at 2.55 Å, 1 Te at 2.78 Å and 2 Cd at 2.99 to 3.10 Å, and one Te atom has moved 1.5 Å away from it. At a charge of +1, with one unpaired electron and 67% of the atoms' spin on two Te, it has 1 Zn at 2.60 Å, 1 Te at 2.72 Å and 2 Cd at 3.11 to 3.14 Å, and one Te atom has moved 1.5 Å away from it.", "At a charge of +2 it or the atoms near it can rearrange, but the best such structure that was found misses being stable by 0.05 eV where it comes nearest: it has 1 Zn at 2.57 Å and 2 Te at 2.78 to 2.80 Å, and one Zn atom has moved 1.3 Å away from it.", "These energies put the crystal 12 meV per atom above its competing phases of other formulas, which is within the functional's error, so it is taken as level with them, which narrows the chemical potentials' range or fixes them.", "At a charge of +1 the defect can capture an electron from the conduction-band bottom, which frees 1.58 eV. The atoms then move, by 3.2 amu^½ Å in mass-weighted distance, and give 0.16 eV to phonons, so the emission peaks at 1.42 eV. Of that relaxation, 0.06 eV is the correction for the cell's size, mostly for the ions' polarisation beyond it. The motion and its forces are only those within the cell. By the forces that set off that motion, the phonons' mean energy is 18 meV, and so the Huang–Rhys factor is 9.1. That makes the band 0.12 eV wide at half its height in the cold, and 0.22 eV at 300 K. The two states' parabolas cross 3.2 eV up, which is the classical barrier to capture without light. Any error in HSE06's gap passes into these energies. Stiff modes rule the phonons' mean energy, so the Huang–Rhys factor is a lower bound. In our tests in GaN, this method's emission peaks were 0.15 to 0.9 eV too low.", "The level (+1/0) lies inside r²SCAN's own valence band, and would leave the gap if it moved with that edge to HSE06's. Each charge's spin was chosen in PBEsol, at a k-point that splits degenerate levels, so a higher one may be the true one. Only its likeliest places were calculated, so a lower one may have been missed. Only the nearest neighbours are listed, so longer bonds may be left out.", "The remaining notes are on the crystal's structure and ground state.", "Another structure of this formula, one from the Materials Project in space group I-42d, lies 8 meV per atom below the crystal."]}, "run_times": {"this_property": ["Our DFT code, r²SCAN single point, 2 runs (4 atoms): 5 s (72 k-points) and 7 s (294 k-points) on 4 vCPUs (AMD EPYC).", "Our DFT code, r²SCAN single point with band energies, 3 runs (4 atoms): from 4 s (72 k-points, bands at 13 k-points) to 10 s (72 k-points, bands at 66 k-points) on 4 vCPUs (AMD EPYC), summing to 18 s.", "Our DFT code, HSE06 single point with band energies (4 atoms, 108 k-points, bands at 2 k-points): 22 s on 16 vCPUs (Intel Xeon).", "Our DFT code, r²SCAN DFPT Γ-point phonons, permittivity and Born charges with their ground state (4 atoms, 245 k-points, 700-point k-mesh for the density and further k-points of its own for the field's response): 1.8 min on 4 vCPUs (Intel Xeon Platinum 8375C).", "pydefect, finite-size charge corrections, 17 runs: 1 to 3 s each on 4 vCPUs, summing to 28 s.", "Its runs, timed or not, include those on the perfect crystal, and any on an element, but not those behind its hull of competing phases."]}}